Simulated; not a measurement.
{"formula": "In2AsP", "space_group": "R3m", "property": "surface energy and band edges", "of": {"face": "(0 1 -1 5)", "terminations": ["In, with P at 0.38 Å beneath it as cut", "As, with In at 0.31 Å beneath it as cut"]}, "method": {"name": "r²SCAN+rVV10 on a slab", "program": "dft"}, "notes": ["The cut breaks 5.1 In–P (2.55 to 2.57 Å) and 2.6 In–As (2.61 Å) bonds per nm², for the two new faces together.", "The slab's two sides differ, so its energy and stress are their means, and any pair of numbers is in the order of the terminations.", "The slab is bare and stoichiometric. A learned potential (PET-OMat) chose its cut."], "caution": "Some of these results are doubtful; see the notes after them.", "structure": {"cell": {"a": 4.23, "c": 20.728}, "sites": [["In", "3a", 0, 0, 0], ["In", "3a", 0, 0, 0.4955], ["As", "3a", 0, 0, 0.6224], ["P", "3a", 0, 0, 0.1231]], "relaxed_in": "r²SCAN+rVV10", "starting_structure": "a calculated one from the Alexandria database", "slab": {"atoms": 32, "thickness_A": 22.0, "surface_cell": {"a": 4.23, "b": 9.46, "gamma": 77.1}}}, "values": {"mean_surface_energy_J_per_m2": null, "ionisation_energy_eV": null, "electron_affinity_eV": null}, "ground_state": {"method": "r²SCAN+rVV10", "program": "dft", "energy_above_hull_meV_per_atom": 6, "magnetic_order": "none"}, "notes_on_the_results": {"notes": ["As cut, the slab seems to have an electric field inside, from a polar cut or from charge that passes between its sides, and it wasn't relaxed. Another termination of this face needn't have one. Such a field tilts a slab's levels, and makes its energy depend on its thickness. So its figures are unreliable, and none is given as a value.", "The remaining notes are on the crystal's structure and ground state.", "At its size, the gap in r²SCAN+rVV10 is typically 20 to 40% too narrow, by our tests, and can be under half the real one."], "on_the_method": {"known_error": "None applies, since it gives no value."}}, "run_times": {"this_property": ["The learned potential PET-OMat, first guess at the structure, which DFT may not use (4 atoms): 13 s on 4 vCPUs (AMD EPYC).", "The learned potential PET-OMat, screening and relaxations of candidate slabs, 5 runs (at most 128 atoms): from 31 s (1 face) to 3.4 min (12 faces) on 16 vCPUs (AMD EPYC), summing to 6.0 min.", "r²SCAN+rVV10 relaxation in a fixed cell, 4 runs (cell with vacuum): from 45 s (40 atoms, 16 k-points, 5 steps) to 55 s (40 atoms, 12 k-points, 5 steps) on 16 vCPUs (AMD EPYC), summing to 3.3 min.", "r²SCAN+rVV10 single point, 20 runs: from 16 s (12 atoms, 169 k-points, cell with vacuum) to 3.4 min (48 atoms, 56 k-points, cell with vacuum) on 16 vCPUs (AMD EPYC), summing to 19 min.", "r²SCAN+rVV10 single point, 11 runs: from 10 s (4 atoms, 256 k-points) to 82 s (4 atoms, 1,872 k-points) on 4 vCPUs (AMD EPYC), summing to 5.3 min.", "r²SCAN+rVV10 single point with band energies, 2 runs (40 atoms, cell with vacuum): 59 s (16 k-points, bands at 20 k-points) and 64 s (21 k-points, bands at 21 k-points) on 16 vCPUs (AMD EPYC).", "r²SCAN+rVV10 single point with band energies (4 atoms, 196 k-points, bands at 1 k-point): 6 s on 4 vCPUs (AMD EPYC).", "HSE06 single point with band energies (4 atoms, 196 k-points, bands at 2 k-points): 22 s on 16 vCPUs (AMD EPYC).", "HSE06 single point, 2 runs (28 atoms, cell with vacuum): 5.5 min (9 k-points) and 12 min (8 k-points) on 16 vCPUs (AMD EPYC).", "Together these used 13 vCPU-hours.", "These runs were for 8 cuts of its faces together."]}}